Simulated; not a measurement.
{"formula": "SnNbS2", "space_group": "P6_3/mmc", "property": "surface energy and work function", "of": {"face": "(1 0 -1 0)", "termination": "Nb, with Sn2S4 at 0.97 Å beneath it as cut"}, "method": {"name": "r²SCAN on a slab", "program": "dft", "known_error": "In our r²SCAN tests, work functions were 0.2 eV too low on average and up to 0.7 (37 faces of 16 crystals), and five elements' mean surface energies within 21% of measurement; compounds' are untested."}, "notes": ["The surface stress is rough: in our test on one face of a metal, it went from 0.8 to 1.9 N/m with the mesh and the thickness.", "The slab is bare and stoichiometric. A learned potential (PET-OMat) chose its cut and starting positions, from which r²SCAN relaxed it. A reconstruction may have been missed, and no other thickness was tried.", "The values leave out spin–orbit coupling."], "caution": "Some of these results are doubtful; see the notes after them.", "structure": {"cell": {"a": 3.345, "c": 17.426}, "sites": [["Sn", "2a", 0, 0, 0], ["Nb", "2c", "1/3", "2/3", 0.25], ["S", "4e", 0, 0, 0.161]], "relaxed_in": "r²SCAN", "starting_structure": "a measured one from the Crystallography Open Database", "slab": {"atoms": 32, "thickness_A": 11.6, "surface_cell": {"a": 3.35, "b": 17.43, "gamma": 90.0}}}, "values": {"surface_energy_J_per_m2": 0.96, "work_function_eV": 4.07, "tensile_surface_stress_averaged_over_directions_N_per_m": -0.2, "outer_atoms_move_out_from_slab_middle_A": {"Nb": -0.02}}, "ground_state": {"method": "r²SCAN", "program": "dft", "energy_above_hull_meV_per_atom": 0, "magnetic_order": "none"}, "notes_on_the_results": {"notes": ["The final run, on a finer mesh than the relaxation's, leaves forces of up to 0.09 eV/Å, so the moves are rough.", "The cut breaks 6.9 Nb–Nb (3.34 Å) and 6.9 Nb–S (2.48 Å) bonds per nm², besides 6.9 Sn–Sn (3.34 Å) contacts, for the two new faces together."]}, "run_times": {"this_property": ["The learned potential PET-OMat, first guess at the structure, which DFT may not use (8 atoms): 10 s on 4 vCPUs (Intel Xeon).", "The learned potential PET-OMat, screening and relaxations of candidate slabs, 3 runs (at most 112 atoms): from 53 s (1 face) to 4.3 min (13 faces) on 16 vCPUs (AMD EPYC), summing to 6.7 min.", "r²SCAN relaxation in a fixed cell (8 atoms, 121 k-points, cell with vacuum, 4 steps): 21 s on 4 vCPUs (AMD EPYC).", "r²SCAN relaxation in a fixed cell, 4 runs (cell with vacuum): from 35 s (32 atoms, 33 k-points, 6 steps) to 7.0 min (64 atoms, 18 k-points, 14 steps) on 16 vCPUs (AMD EPYC), summing to 12 min.", "r²SCAN single point, 4 runs (8 atoms): from 18 s (289 k-points, cell with vacuum) to 2.0 min (1,564 k-points) on 4 vCPUs (AMD EPYC), summing to 4.0 min.", "r²SCAN single point, 6 runs: from 46 s (16 atoms, 828 k-points) to 3.7 min (64 atoms, 36 k-points, cell with vacuum) on 16 vCPUs (AMD EPYC), summing to 9.7 min.", "Together these used 7.9 vCPU-hours.", "These runs were for 5 cuts of its faces together."]}}